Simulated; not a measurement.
{"formula": "CaGaGe3", "space_group": "P2_1/m", "property": "relaxed structure and formation energy", "method": {"name": "r²SCAN", "program": "dft", "known_error": "On alloys and other crystals with few anions or none in our tests, it missed measured formation enthalpies by 0.05 eV per atom and volumes by 1.5% on average. Its competing phases and elements may have used any of our builds. Put on one zero, their energies agreed within 0.13 meV per atom in nine of ten, but about one magnetic run in fifty ended in another state."}, "notes": ["A learned potential took the relaxation's first steps, and DFT finished it. No distortion of lower symmetry was looked for, except any that an order of spins or orbitals brings, so the crystal may be unstable against one.", "The hull is built from a list of measured and predicted phases of these elements, in the same method. Most of those were relaxed by a learned potential and then loosely by DFT, which in a few left the potential's cell as it was.", "The states at the Fermi level are averaged over about 0.1 eV.", "A label such as Ge1 counts that element's sites, in the structure's order.", "The formation energy is relative to fcc Ca, α-Ga and diamond Ge.", "Our list of phases has no other structure of this formula, so none was compared."], "structure": {"cell": {"a": 4.258, "b": 8.208, "c": 6.758, "beta": 106.62}, "sites": [["Ca", "2e", 0.0033, 0.25, 0.0062], ["Ga", "2e", 0.2923, 0.25, 0.5969], ["Ge", "2e", 0.6949, 0.25, 0.3899], ["Ge", "4f", 0.4635, 0.0034, 0.8132]], "relaxed_in": "r²SCAN", "before_relaxation": {"source": "a calculated one from the Alexandria database", "space_group": "P2_1/m", "cell": {"a": 4.266, "b": 8.351, "c": 6.811, "beta": 105.98}, "sites": [["Ca", "2e", 0.0037, 0.25, 0.0063], ["Ga", "2e", 0.2874, 0.25, 0.5976], ["Ge", "2e", 0.6928, 0.25, 0.3883], ["Ge", "4f", 0.4707, 0.0038, 0.812]]}}, "values": {"formation_energy_eV_per_atom": -0.268, "energy_above_hull_meV_per_atom": 112, "cohesive_energy_eV_per_atom": 3.58, "band_gap_eV": 0.0, "states_at_fermi_level_per_eV_per_atom": 0.2, "unenhanced_sommerfeld_coefficient_mJ_per_K2_per_mol_of_atoms": 0.48, "density_g_per_cm3": 4.81, "volume_Å3_per_atom": 22.64, "magnetic_order": "none", "dimensions_of_bonding": 3, "is_polar": false, "nearest_neighbours_Å": {"Ge–Ge": 2.46, "Ga–Ge": 2.48, "Ca–Ge": 3.06}, "neighbours": {"Ca": "10 Ge at 3.06 to 3.34 Å and 2 Ga at 3.33 and 3.47 Å [1 more Ge at 3.99 Å]", "Ga": "4 Ge (2 at 2.48, 1 at 2.50 and 1 at 2.53 Å) and 2 Ca at 3.33 and 3.47 Å", "Ge1": "2 Ge at 2.48 Å, 2 Ga at 2.50 and 2.53 Å and 2 Ca at 3.22 and 3.32 Å", "Ge2": "2 Ge at 2.46 and 2.48 Å, 1 Ga at 2.48 Å and 4 Ca (2 at 3.06, 1 at 3.33 and 1 at 3.34 Å)"}, "lowest_mixture_of_other_formulas": [{"formula": "CaGa2Ge3", "space_group": "Cmc2_1", "share_of_atoms": 0.6, "formation_energy_eV_per_atom": -0.354, "structure_is_by_analogy": true}, {"formula": "CaGe2", "space_group": "R-3m", "share_of_atoms": 0.3, "formation_energy_eV_per_atom": -0.56, "structure_is_from": "the Materials Project"}, {"formula": "Ge", "share_of_atoms": 0.1}], "energy_above_that_mixture_meV_per_atom": 112}, "notes_on_the_results": {"notes": ["No moments survive from a start with parallel spins."]}, "run_times": {"relaxation_and_ground_state": ["The learned potential PET-MAD, first guess at the structure, which DFT may not use (10 atoms): 13 s on 4 vCPUs (AMD EPYC).", "r²SCAN single point, 2 runs (10 atoms): 15 s (144 k-points, light settings) and 17 s (48 k-points, spin-polarised) on 4 vCPUs (AMD EPYC).", "r²SCAN single point, 2 runs (10 atoms): 9 s (144 k-points, spin-polarised, light settings) and 13 s (360 k-points) on 16 vCPUs (AMD EPYC).", "r²SCAN relaxation (10 atoms, 162 k-points, 7 steps): 16 s on 16 vCPUs (AMD EPYC).", "r²SCAN single point with band energies (10 atoms, 216 k-points, bands at 311 k-points): 14 s on 16 vCPUs (AMD EPYC).", "Together these used 17 vCPU-minutes."]}}